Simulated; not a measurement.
{"formula": "VW2", "space_group": "Fmmm", "property": "relaxed structure and formation energy", "method": {"name": "r²SCAN", "program": "our DFT code", "known_error": "On alloys and other crystals with few anions or none in our tests, it missed measured formation enthalpies by 0.05 eV per atom and volumes by 1.5% on average. Its competing phases and elements may have used any of our builds. Put on one zero, their energies agreed within 0.13 meV per atom in nine of ten, but about one magnetic run in fifty ended in another state."}, "notes": ["A learned potential took the relaxation's first steps, and DFT finished it. No distortion of lower symmetry was looked for, except any that an order of spins or orbitals brings, so the crystal may be unstable against one.", "The values with spin–orbit coupling rest on a further run, with no atom moved. All the others leave it out. In our tests on six compounds, our DFT code and VASP differed by 0.01 eV per atom on average in the coupling's effect on the formation energy.", "The hull is built from a list of measured and predicted phases of these elements, in the same method. Most of those were relaxed by a learned potential and then loosely by DFT, which in a few left the potential's cell as it was.", "In our tests the cohesive energies of 22 transition metals missed by 0.4 eV per atom on average, and a compound carries its elements' errors in proportion.", "The states at the Fermi level are averaged over about 0.1 eV.", "The formation energy is relative to bcc V and bcc W."], "structure": {"cell": {"a": 3.114, "b": 4.456, "c": 13.007}, "sites": [["V", "4a", 0, 0, 0], ["W", "8i", 0, 0, 0.3363]], "relaxed_in": "r²SCAN", "before_relaxation": {"source": "a calculated one from the Alexandria database", "space_group": "Fmmm", "cell": {"a": 3.123, "b": 4.475, "c": 13.117}, "sites": [["V", "4a", 0, 0, 0], ["W", "8i", 0, 0, 0.3365]]}}, "values": {"formation_energy_eV_per_atom": -0.066, "energy_above_hull_meV_per_atom": 31, "cohesive_energy_eV_per_atom": 6.93, "band_gap_eV": 0.0, "states_at_fermi_level_per_eV_per_atom": 0.54, "unenhanced_sommerfeld_coefficient_mJ_per_K2_per_mol_of_atoms": 1.26, "density_g_per_cm3": 15.41, "volume_Å3_per_atom": 15.04, "magnetic_order": "none", "formation_energy_with_spin_orbit_eV_per_atom": -0.055, "band_gap_with_spin_orbit_eV": 0.0, "states_at_fermi_level_with_spin_orbit_per_eV_per_atom": 0.55, "dimensions_of_bonding": 3, "is_polar": false, "nearest_neighbours_Å": {"V–W": 2.64}, "neighbours": {"V": "8 W (4 at 2.64 and 4 at 3.08 Å) and 6 V (4 at 2.72 and 2 at 3.11 Å)", "W": "4 V (2 at 2.64 and 2 at 3.08 Å) and 10 W (6 at 2.72 to 2.73 and 4 at 3.11 to 3.16 Å)"}, "lowest_mixture_of_other_formulas": [{"formula": "VW3", "space_group": "Fm-3m", "share_of_atoms": 0.571, "formation_energy_eV_per_atom": -0.092, "structure_is_from": "the Materials Project"}, {"formula": "V4W5", "space_group": "C2/m", "share_of_atoms": 0.429, "formation_energy_eV_per_atom": -0.09, "structure_is_from": "OQMD"}], "energy_above_that_mixture_meV_per_atom": 25}, "notes_on_the_results": {"notes": ["The crystal lies 31 meV per atom above another structure of this formula, one from OQMD in space group I4/mmm. That structure has a formation energy of −0.096 eV per atom and 14.9 Å³ per atom, and is listed with 3 atoms in its primitive cell. On its own mesh of k-points, that structure's gap is zero in r²SCAN.", "No lower state came from starting with parallel or opposed spins."]}, "run_times": {"relaxation_and_ground_state": ["The learned potential PET-OMat, first guess at the structure, which DFT may not use (3 atoms): 8 s on 4 vCPUs (AMD EPYC).", "Our DFT code, r²SCAN single point, 8 runs: from 3 s (3 atoms, 768 k-points, light settings) to 26 s (6 atoms, 384 k-points, spin-polarised, light settings) on 4 vCPUs, summing to 83 s.", "Our DFT code, r²SCAN single point, 2 runs (6 atoms, 384 k-points, spin-polarised, light settings): 6 to 8 s each on 16 vCPUs.", "Our DFT code, r²SCAN relaxation (3 atoms, 768 k-points, 6 steps): 8 s on 4 vCPUs (Intel Xeon 6975P-C).", "Our DFT code, r²SCAN relaxation (3 atoms, 4,500 k-points, 5 steps): 8 s on 16 vCPUs (AMD EPYC).", "Our DFT code, r²SCAN single point with band energies (3 atoms, 945 k-points, bands at 711 k-points): 11 s on 4 vCPUs (Intel Xeon 6975P-C).", "Our DFT code, r²SCAN single point with density of states (3 atoms, 3,087 k-points): 11 s on 4 vCPUs (AMD EPYC 9R45).", "Our DFT code, r²SCAN+SOC single point with density of states (3 atoms, 3,087 k-points): 9 s on 16 vCPUs (AMD EPYC).", "Together these used 16 vCPU-minutes."]}}